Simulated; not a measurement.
{"formula": "La4Au3Sb8", "space_group": "P-4m2", "property": "orbital make-up of the electronic states", "method": {"name": "r²SCAN+rVV10, with Löwdin's projections of the states", "program": "our DFT code", "known_error": "In our tests on 61 crystals, our DFT code and VASP agreed within 0.05 eV on a centre and 1 point on a share nine times in ten, but another choice of orbitals often changes a share by 10 to 60% of itself, and typically moves a centre by 0.1 eV, or by 0.3 for an early metal's d and 0.7 for a metal's p."}, "notes": ["Our DFT code projects the states on free atoms' orbitals, made orthogonal by Löwdin's method, and our own script averages over energy, so counts and shares are approximate.", "A shell's centre is the mean energy of the middle 80% of its filled states, over all its element's atoms, and its marks are the means around their 10% and 90% points. Its count includes its share of the bonds, so a formally empty shell has one too.", "Energies are from the Fermi level, and states are counted down to −12 eV, or −17 for La 5d, Sb 5s and Sb 5p. A shell may have gaps between its marks, so its centre is a mean and needn't be a level. Weight in a distant band can pull a mark far out, and the centre too.", "Densities of states are of both spins, and are converged to about 5%, except beside narrow peaks and in dips. Those at the Fermi level are averaged over about 0.1 eV, so beside a steep edge they take in its tail.", "The rest of the states lies in shells that aren't named, such as most elements' outer s, or in no orbital, as between the atoms. Most metals' empty p shells aren't projected on, so their neighbours' counts and shares take in part of that weight.", "The d shell of La is wide enough to take in part of the neighbours' states, so its weight in the filled states and at the Fermi level can be too high.", "The f shell of La is empty in the free atom, so its count is mixed in from other states, and its weight in the filled states and at the Fermi level depends much on the projection.", "These states are calculated without spin–orbit coupling, which would split Au 5d and Sb 5p."], "structure": {"cell": {"a": 4.458, "c": 20.639}, "sites": [["La", "2g", 0, 0.5, 0.1293], ["La", "2g", 0, 0.5, 0.6179], ["Au", "1a", 0, 0, 0], ["Au", "1b", 0.5, 0.5, 0], ["Au", "1c", 0.5, 0.5, 0.5], ["Sb", "2e", 0, 0, 0.2548], ["Sb", "2f", 0.5, 0.5, 0.2559], ["Sb", "2g", 0, 0.5, 0.4266], ["Sb", "2g", 0, 0.5, 0.914]], "relaxed_in": "r²SCAN+rVV10", "starting_structure": "a calculated one from the Alexandria database"}, "values": {"filled_shells": {"La 5d": {"electrons_per_atom": 2.2, "centre_eV": -2.54, "lower_mark_eV": null, "upper_mark_eV": -0.6}, "La 4f": {"electrons_per_atom": 0.2, "centre_eV": -1.42, "lower_mark_eV": -5.3, "upper_mark_eV": -0.2}, "Au 5d": {"electrons_per_atom": 9.6, "centre_eV": -4.8, "lower_mark_eV": -5.8, "upper_mark_eV": -3.0}, "Sb 5s": {"electrons_per_atom": 1.6, "centre_eV": -9.14, "lower_mark_eV": -10.6, "upper_mark_eV": -4.8}, "Sb 5p": {"electrons_per_atom": 3.5, "centre_eV": -2.5, "lower_mark_eV": -5.9, "upper_mark_eV": -0.6}}, "states_at_the_fermi_level_per_eV_per_atom": 0.3, "mean_states_per_eV_per_atom_in_ranges_from_the_fermi_level": {"−1.5 to 0 eV": 0.65, "−0.3 to 0 eV": 0.38, "0 to 0.3 eV": 0.27, "0 to 1.5 eV": 0.27}, "shares_at_the_fermi_level_percent": {"Sb 5p": 60, "La 5d": 19, "La 4f": 8, "Au 5d": 5, "Sb 5s": 4, "the rest": 5}, "states_at_the_fermi_level_per_eV_per_atom_of_its_element": {"La 5d": 0.21, "La 4f": 0.084, "Au 5d": 0.076, "Sb 5s": 0.023, "Sb 5p": 0.34}}, "ground_state": {"method": "r²SCAN+rVV10", "program": "our DFT code", "energy_above_hull_meV_per_atom": 26, "magnetic_order": "none"}, "notes_on_the_results": {"notes": ["Part of La 5d lies far down, among the s bands, which pull its lower mark down to −8.2 eV, so that isn't given as a value.", "Within 1.5 eV of the Fermi level the density of states, per eV and atom and averaged over about 0.1 eV, is highest (0.92) at −1.40 eV. It stays above half of that from −2.63 to −0.38 eV, which reaches beyond those 1.5 eV. Within 1.5 eV of the Fermi level it is lowest (0.20) at +0.75 eV."]}, "run_times": {"this_property": ["Our DFT code, r²SCAN+rVV10 single point with density of states (15 atoms, 192 k-points, 900-point k-mesh for the density of states): 85 s on 16 vCPUs (AMD EPYC)."]}}